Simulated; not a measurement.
{"formula": "MnCr2WO8", "space_group": "Cmmm", "property": "relaxed structure and formation energy", "method": {"name": "r²SCAN+U (U = 1.7 eV on Mn, 1 eV on Cr and 3 eV on W)", "program": "dft", "known_error": "On oxides and halides with a U in our tests, it missed measured formation enthalpies by 0.03 eV per atom and volumes by 1% on average. Its competing phases and elements may have used any of our builds. Put on one zero, their energies agreed within 0.13 meV per atom in nine of ten, but about one magnetic run in fifty ended in another state."}, "notes": ["A learned potential took the relaxation's first steps, and DFT finished it. No distortion of lower symmetry was looked for, except any that an order of spins or orbitals brings, so the crystal may be unstable against one.", "The values with spin–orbit coupling rest on a further run, with no atom moved and the spins started along c. All the others leave it out.", "The hull is built from a list of measured and predicted phases of these elements, in the same method. Most of those were relaxed by a learned potential and then loosely by DFT, which in a few left the potential's cell as it was.", "The energies of the metals with a U, and of O₂, F₂ and Cl₂, each have a shift that is fitted to measured formation enthalpies.", "A label such as O1 counts that element's sites, in the structure's order.", "The formation energy is relative to Mn's fitted energy, Cr's fitted energy, W's fitted energy and O₂'s fitted energy.", "Our list of phases has no other structure of this formula, so none was compared.", "Its gap is called direct or indirect in the zone of the magnetic cell, which is twice as large as the crystal's primitive cell and folds its bands.", "The formation energy isn't corrected for spin–orbit coupling.", "In our tests on oxides, the gap in r²SCAN with a U missed measured ones by 0.5 eV on average, and was about as often too wide as too narrow.", "r²SCAN+U can choose the wrong magnetic order, or give one to a crystal that really has none."], "values": {"formation_energy_eV_per_atom": -2.155, "energy_above_hull_meV_per_atom": 41, "band_gap_eV": 0.77, "gap_is_direct": false, "least_direct_gap_eV": 0.79, "density_g_per_cm3": 6.44, "volume_Å3_per_atom": 10.12, "magnetic_order": "antiferromagnetic", "kind_of_order_is_decided_in_this_method": true, "net_moment_μB_per_formula_unit": 0.0, "band_gap_with_spin_orbit_eV": 0.76, "dimensions_of_bonding": 3, "is_polar": false, "nearest_neighbours_Å": {"Mn–O": 1.87, "W–O": 1.91, "Cr–O": 1.92}, "neighbours": {"Mn": "6 O (2 at 1.87 and 4 at 1.94 Å) [MnO₆ octahedron, angles 80 to 100°]", "Cr": "6 O (2 at 1.92, 2 at 1.98 and 2 at 2.00 Å) [CrO₆ octahedron, angles 79 to 98°]", "W": "6 O (2 at 1.91 and 4 at 1.92 Å) [WO₆ octahedron, angles 81 to 99°]", "O1": "1 Mn at 1.87 Å and 2 Cr at 1.92 Å", "O2": "1 W at 1.91 Å and 2 Cr at 1.98 Å", "O3": "1 W at 1.92 Å, 1 Mn at 1.94 Å and 1 Cr at 2.00 Å"}, "shortest_distances_of_other_pairs_Å": {"Cr–Cr": 2.84, "Mn–W": 2.95, "Mn–Cr": 3.48, "Cr–W": 3.52}, "lowest_mixture_of_other_formulas": [{"formula": "Cr2WO6", "space_group": "P4_2/mnm", "share_of_atoms": 0.75, "formation_energy_eV_per_atom": -2.315, "structure_is_from": "the Materials Project"}, {"formula": "MnO2", "space_group": "P4_2/mnm", "share_of_atoms": 0.25, "formation_energy_eV_per_atom": -1.836, "structure_is_from": "the Materials Project"}], "energy_above_that_mixture_meV_per_atom": 41}, "structure": {"cell": {"a": 6.347, "b": 6.492, "c": 5.895}, "sites": [["Mn", "2a", 0, 0, 0], ["Cr", "4l", 0, 0.5, 0.241], ["W", "2d", 0, 0, 0.5], ["O", "4g", 0.2954, 0, 0], ["O", "4h", 0.3004, 0, 0.5], ["O", "8n", 0, 0.192, 0.2526]], "relaxed_in": "r²SCAN+U (U = 1.7 eV on Mn, 1 eV on Cr and 3 eV on W)", "before_relaxation": {"source": "a calculated one from the Alexandria database", "space_group": "Cmmm", "cell": {"a": 6.438, "b": 6.602, "c": 6.103}, "sites": [["Mn", "2a", 0, 0, 0], ["Cr", "4l", 0, 0.5, 0.2455], ["W", "2d", 0, 0, 0.5], ["O", "4g", 0.3006, 0, 0], ["O", "4h", 0.3025, 0, 0.5], ["O", "8n", 0, 0.1959, 0.2619]]}}, "notes_on_the_results": {"notes": ["Through its 6 O, Mn shares edges with 2 W, and corners with 8 Cr. Through its 6 O, Cr shares edges with 2 Cr, and corners with 4 Mn and 4 W. Through its 6 O, W shares edges with 2 Mn, and corners with 8 Cr.", "Occupations of the d shells' natural orbitals, out of 1 for each spin, with U = 1 eV on Cr and 1.7 eV on Mn and 3 eV on W: Mn, majority 0.99 × 3, 0.50, 0.48 and minority 0.32, 0.30, 0.18, 0.13, 0.07; Cr, majority 0.97, 0.96 × 2, 0.32, 0.28 and minority 0.25, 0.22, 0.11, 0.10, 0.09; W, 0.40, 0.39, 0.38, 0.34, 0.24 in both spins."]}, "run_times": {"relaxation_and_ground_state": ["The learned potential PET-OMat, first guess at the structure, which DFT may not use (12 atoms): 8 s on 4 vCPUs (Intel Xeon).", "r²SCAN+U single point, 16 runs: from 13 s (12 atoms, 150 k-points, light settings) to 74 s (12 atoms, 288 k-points, spin-polarised) on 4 vCPUs (Intel Xeon), summing to 7.5 min.", "r²SCAN+U single point, 14 runs (spin-polarised): from 6 s (24 atoms, 96 k-points, light settings) to 2.2 min (24 atoms, 384 k-points) on 16 vCPUs, summing to 6.7 min.", "r²SCAN+U search for the lowest filling of the orbitals (12 atoms, 32 k-points, spin-polarised, light settings): 50 s on 4 vCPUs (Intel Xeon).", "r²SCAN+U relaxation, 7 runs (spin-polarised): from 10 s (12 atoms, 288 k-points, 7 steps) to 57 s (24 atoms, 80 k-points, 6 steps) on 16 vCPUs, summing to 3.5 min.", "r²SCAN+U single point with band energies, 3 runs (24 atoms, spin-polarised): from 18 s (144 k-points, bands at 22 k-points) to 99 s (144 k-points, bands at 275 k-points) on 16 vCPUs, summing to 2.3 min.", "r²SCAN+U+SOC single point with band energies (24 atoms, 54 k-points, bands at 15 k-points): 27 s on 16 vCPUs (AMD EPYC).", "Together these used 4.0 vCPU-hours."]}}